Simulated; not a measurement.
{"formula": "BaCaSiS4", "space_group": "P2_1/m", "property": "refractive index and optical absorption", "method": {"name": "r²SCAN+rVV10 by independent particles, moved to HSE06's gap, without excitons, local fields, phonons or spin–orbit coupling", "program": "dft", "known_error": "In our tests on 54 crystals with direct gaps over 1.2 eV, it missed the refractive index measured below the gap by 3% on average, while Abbe numbers were about a quarter too high, and absorption near the edge was often only half the measured."}, "notes": ["The onsets share the error of HSE06's gap. In our tests on 150 semiconductors to which it gave 1 to 4 eV, HSE06 missed the measured gap by 0.3 eV on average, and was up to about 1 eV too narrow in ionic ones.", "Coordinates of k are in the reciprocal axes of the conventional cell.", "The remaining notes are on the crystal's structure and ground state.", "The gap in r²SCAN+rVV10 is typically 20 to 30% too narrow, by our tests."], "structure": {"cell": {"a": 6.485, "b": 6.642, "c": 8.358, "beta": 108.11}, "sites": [["Ba", "2e", 0.2291, 0.25, 0.43], ["Ca", "2e", 0.2722, 0.25, 0.9484], ["Si", "2e", 0.7169, 0.25, 0.8149], ["S", "2e", 0.9057, 0.25, 0.6468], ["S", "2e", 0.909, 0.25, 0.0683], ["S", "4f", 0.4973, 0.5001, 0.2345]], "relaxed_in": "r²SCAN+rVV10", "starting_structure": "a calculated one from the Alexandria database"}, "values": {"refractive_index_at_long_wavelengths": 2.17, "electronic_permittivity": 4.72, "refractive_index_at_589_nm": 2.25, "refractive_index_at_589_nm_by_polarisation": {"along b": 2.23, "nearly perpendicular to the bc plane": 2.24, "at 6° from c": 2.27}, "birefringence_at_long_wavelengths": 0.045, "birefringence_at_589_nm": 0.048, "abbe_number": 22, "onset_of_direct_absorption_at_1_per_μm_eV": 4.33, "onset_above_band_gap_eV": 0.72, "onset_of_direct_absorption_at_10_per_μm_eV": 4.82, "direct_absorption_at_589_nm_per_μm": 0, "efficiency_of_an_ideal_solar_cell_0.5_μm_thick_by_direct_absorption_percent": 0.0}, "ground_state": {"method": "r²SCAN+rVV10", "program": "dft", "energy_above_hull_meV_per_atom": 0, "magnetic_order": "none"}, "notes_on_the_results": {"notes": ["Every transition is moved up by 0.63 eV, which makes the least direct gap 3.83 eV, as in HSE06. The band gap in HSE06 is 3.62 eV, and without phonons nothing is absorbed between the two.", "The transition across r²SCAN+rVV10's least direct gap, at the zone-boundary point k = (0.5, 0, 0), is weak: its Kane energy 2|p|²/m is 0.11 eV, as a mean over polarisations. That is summed over the 2 transitions within about 0.03 eV of the lowest. The first transition at that point whose mean Kane energy is 1 eV or more lies 0.98 eV higher.", "Direct absorption that is under 1 per μm, but can still matter in a thick piece, begins at the least direct gap of 3.83 eV.", "Some polarisation reaches 1 per μm at 4.22 eV, and at 4.57 eV all of them do, a spread of 0.34 eV. The first polarisation lies along b and the last at 13° from a, 90° apart.", "Up to 11 eV, the mean ε₂, smoothed, has peaks of 8.2 at 6.9 eV and 8.2 at 8.4 eV."]}, "run_times": {"this_property": ["HSE06 single point with band energies (14 atoms, 30 k-points, bands at 4 k-points): 19 s on 16 vCPUs (AMD EPYC).", "r²SCAN+rVV10 single point with independent-particle optics, 2 runs (14 atoms, 60 k-points): 33 s (1 k-point for the optics, 49 empty bands) and 9.7 min (83 empty bands) on 4 vCPUs (AMD EPYC).", "Together these used 46 vCPU-minutes."]}}